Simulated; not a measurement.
{"formula": "AgVP2S6", "space_group": "P2/c", "property": "vacancy", "of": {"defect": "P vacancy", "ends_as": "S on P's site beside a vacancy of S", "charge": 0}, "method": {"name": "r²SCAN+rVV10 supercell, relaxed in a fixed cell", "program": "dft", "known_error": "In 25 pure metals the vacancy's energy was 0.3 eV from the measured one on average and up to 1.1 eV off, and five vacancies other than O's in compounds with a gap were 0.2 to 1.1 eV too low; no alloy or metallic compound was checked, and of magnetic compounds only two oxides, whose O vacancies were 0.3 and 0.9 eV too high."}, "notes": ["It is in an antiferromagnetic supercell of 60 atoms that repeats every 10.2 Å.", "In the compound the chemical potential of P is at most its element's, and wherever it is lower, the vacancy costs less by as much.", "Only the neutral defect was calculated, though in a crystal with a gap a charged one may cost less.", "The remaining notes are on the crystal's structure and ground state.", "Without a U, the gap in r²SCAN+rVV10 of a compound with moments on an open d shell can be several times too narrow.", "r²SCAN+rVV10 can choose the wrong magnetic order, or give one to a crystal that really has none."], "caution": "Some of these results are doubtful; see the notes after them.", "values": {"formation_energy_with_its_atom_put_in_its_element_eV": 1.6, "the_same_with_no_atom_moved_eV": 5.51, "element_as": "black P (space group Cmce; measured enthalpies usually start from red P or else from white P, which lies higher)", "change_of_net_moment_muB": 1.0}, "structure": {"cell": {"a": 6.768, "b": 10.647, "c": 5.929, "beta": 106.64}, "sites": [["Ag", "2e", 0, 0.0642, 0.25], ["V", "2e", 0, 0.4183, 0.25], ["P", "4g", 0.1705, 0.2529, 0.8004], ["S", "4g", 0.2284, 0.421, 0.9911], ["S", "4g", 0.2402, 0.2694, 0.4883], ["S", "4g", 0.2826, 0.1023, 0.9852]], "relaxed_in": "r²SCAN+rVV10", "starting_structure": "a measured one from the Crystallography Open Database"}, "ground_state": {"method": "r²SCAN+rVV10", "program": "dft", "energy_above_hull_meV_per_atom": 0, "magnetic_order": "antiferromagnetic"}, "notes_on_the_results": {"notes": ["Those differ slightly, which adds to the error of any difference between the runs, and can by itself fail a check.", "Relaxing moves the nearest atoms: 3 S by between 1.77 Å inwards and 0.08 Å outwards; 1 P by 0.16 Å inwards. One S atom moves into the empty site and leaves its own, so the defect is an antisite beside a vacancy of S. The distances that shorten by 0.4 Å or more, to under 3.6 Å, are 1 S–S from 3.38 to 2.02 Å, 1 S–S from 3.41 to 2.16 Å, 1 P–S from 3.44 to 2.23 Å, 2 S–S from 4.02 to 3.36 Å and 1 S–S from 5.08 to 3.36 Å.", "The crystal's gap in r²SCAN+rVV10 is 0.45 eV, and the vacancy leaves 3.0 electrons in it, about 0.2 eV above the valence band. In so small a cell, the vacancy's energy can lie 0.5 eV from a lone one's.", "A learned potential (PET-OMat) gave DFT its first guess. It also pushed the atoms around this vacancy to look for other minima, and the lowest that it reached in that way led DFT to the form that counts. Such a search can miss a still lower one. Six further starting structures for DFT had a new bond between two of the vacancy's anions, or one anion moved into the empty site. Those gave no clearly lower form. Also relaxed: the same site from its first guess, 0.06 eV higher (its largest move is S's 1.64 Å and its shortest new contact is S–S at 2.04 Å); the same site from a starting structure with bonded anions, 0.16 eV higher (its largest move is S's 1.55 Å and its shortest new contact is S–S at 2.07 Å); the same site from a starting structure with an anion in the empty site, 0.69 eV higher (its largest move is S's 1.85 Å, its shortest new contact is S–S at 1.96 Å and its highest filled level lies about 0.3 eV above the valence band); the same site from the undistorted crystal, 0.95 eV higher; the same site from a starting structure with an anion in the empty site, 1.44 eV higher; the same site from a starting structure with bonded anions, 1.90 eV higher.", "The remaining notes are on the crystal's structure and ground state.", "Against the structure on which the magnetic orders were first compared, the lowest one's relaxation strains the crystal by up to 1.6% and shifts atoms by up to 0.13 Å."]}, "run_times": {"this_property": ["The learned potential PET-OMat, relaxations of a supercell with a vacancy (59 atoms, 1 defect position): 53 s on 16 vCPUs (AMD EPYC).", "r²SCAN+rVV10 relaxation in a fixed cell, 9 runs (12 k-points, spin-polarised): from 91 s (60 atoms, 7 steps) to 5.1 min (59 atoms, 21 steps) on 16 vCPUs (AMD EPYC), summing to 27 min.", "r²SCAN+rVV10 single point, 11 runs (spin-polarised): from 16 s (20 atoms, 36 k-points) to 3.0 min (59 atoms, 36 k-points) on 16 vCPUs (AMD EPYC), summing to 14 min.", "r²SCAN+rVV10 relaxation in a fixed cell, with its SCF unconverged (59 atoms, 12 k-points, spin-polarised): 16 min on 16 vCPUs (AMD EPYC).", "r²SCAN+rVV10 relaxation in a fixed cell (59 atoms, 12 k-points, spin-polarised, 23 steps): 2.1 h on 32 vCPUs (AMD EPYC).", "Together these used 82 vCPU-hours.", "Its runs, timed or not, include those on the perfect crystal, but not any shared ones behind its element's energy."]}}